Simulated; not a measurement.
{"property": "core-level binding energies and their shifts (XPS)", "surface": "Si(100)-(2×1), with one F on each dimer atom", "species": "Ti(NMe2)4 (tetrakis(dimethylamido)titanium), adsorbed whole. Its Ti is bonded to 1 F of the surface; 1 of its N is bonded to 1 Si of the surface.", "structure_from": "r²SCAN+rVV10 in our DFT code relaxed it, after a search with a learned potential. It's the lowest structure found in which the adsorbate stays whole, but the search also met a lower product of a reaction. In that functional it lies at -1.33 eV from the clean slab and the free adsorbate.", "series": ["Core levels after adsorption of the compounds M(NMe2)4 on Si(100)-(2×1), with one F on each dimer atom, changing the central atom M", "Core levels after adsorption of Ti(NMe2)4 on Si(100), changing how the surface is ended"], "slab": "The slab was cut from the bulk crystal, with 7 atomic layers and an H-capped back. The lowest 2 layers and their H are held. Here its cell has 56 Si, 40 H, 8 F, Ti, 8 C and 4 N in all, on 1.18 nm², which makes 0.85 of the added species per nm².", "definition": "A binding energy is the energy that takes one electron out of that atom's core shell, with the other electrons relaxed and the nuclei held, as in the main line of an X-ray photoelectron spectrum (XPS). It counts from the clean face's vacuum level, with the substrate's own lines held where they are on the clean face, as spectra are aligned in practice. A measured spectrum counts from the sample's Fermi level, and so lies several eV lower, so it's the distances between the lines here, the substrate's included, that compare with one. A shift is this line less the other, so that a positive one is a higher binding energy. Its initial-state part is the change in the depth of the shell's Kohn–Sham level without a hole, and its final-state part is the rest, which is negative where the hole is better screened. Satellites, multiplets and vibrations are left out.", "method": "Plane-wave PAW DFT in VASP 6.6.1, in r²SCAN, HSE06 and PBEsol, all on that one structure, with a cutoff of 450 eV, real-space projectors, Gaussian smearing of 0.05 eV, a shifted 2×2 mesh, and the Coulomb kernel cut off across the vacuum. The PAW files are Si_GW, H, F, Ti_sv, C and N_GW. Each energy is the difference of two self-consistent total energies, with and without the hole (ΔSCF). The hole is spherical and has no spin, and the rest of the core is frozen. The runs have no spin. The electron leaves the slab. Our own classical correction turns the thin slab, with a hole in every cell, into a thick solid with one hole. It treats the hole as a charge in a layered dielectric (after Komsa and Pasquarello, Phys. Rev. Lett. 110, 095505, 2013), whose permittivity is the slab's own answer to a field in r²SCAN. With a hole the bands' fillings are held, with few or no empty bands, so VASP's warnings of too few bands and of their order are expected. The energy is minimised until a step gains under 3 meV, or for at most 16 steps (twice, if those still gain over 30), in PBEsol from the ground state's orbitals, and then in each other functional from the last one's. That aims at the state which grows out of the ground state, though where the hole pulls an empty level down, electrons can drift into it. HSE06 took one point of that mesh, plus r²SCAN's change from there to the whole mesh. Charges are Bader's, from critic2, and count the hole's own. They're only a rough guide to a shift, since a hole makes its atom's basin swell, and the border between two atoms of one element moves easily. So a species' gain of Bader electrons overstates what the hole draws from the slab, most of all where its atom is bonded to the surface. A bond here is a distance within about 0.4 Å of the sum of two covalent radii.", "scale": "The calculation gives only differences, so each functional is made to match one measured line of each element, which no shift depends on: Ti 2p3/2 at 453.8 eV from the Fermi level in titanium (as given by the X-Ray Data Booklet), with HSE06 made to match r²SCAN on TiCl4 gas instead; N 1s at 405.52 eV in NH3 gas (as given by Jana and Herbert, 2023); C 1s at 290.84 eV in CH4 gas (as given by Wang and Chong, 2025); Si 2p3/2 at 107.1 eV in SiH4 gas (our estimate from the 107.3 eV that Ozaki et al., 2016 give for Si 2p, which we take for the doublet's centre); F 1s at 694.31 eV in HF gas (as given by Beach, 1985). ", "known_errors": "Our lab check was on bare and ended faces of Si, Ge, diamond and SiC, small organic molecules on Si and Ge, and bare III–V faces. r²SCAN missed 31 measured shifts between two lines of one element in one sample by 0.12 eV on average, or 25% of their mean size (HSE06 by 0.12 eV and PBEsol by 0.14 eV), and by 0.6 at most, and had the right sign in 24 of the 25 of 0.2 eV or more. It missed 6 distances between lines of unlike elements by 0.17 eV on average, or 0.06% (HSE06 by 0.16 eV and PBEsol by 0.24 eV), and by 0.3 at most. In a change of those from one species or surface to another it missed by 0.23 eV, or 25% of the changes' mean size. That met our own marks. It had no case like this one, with such a species on this sort of substrate, so these values' errors may be larger. A transition metal's own line in a compound is less sure: r²SCAN missed 6 measured shifts of Ti, Cr, Fe and Co between gases by 0.45 eV on average, or 18% (HSE06 by 0.30 eV). The scale of Ti is set in a metallic crystal, and carries over to other materials less well. On such scales r²SCAN's binding energies of gases were off from measurements by -0.1 to +0.1 eV for Sn, -1.2 to -0.3 eV for Ti, -1.1 to -0.3 eV for Cr, +0.3 to +0.4 eV for Fe and +0.2 to +0.9 eV for Co (at most 0.3%), and no other element was tested. A distance between such a line and another element's has that error too, and shifts between like compounds should be surer. On the molecules by which we chose the PAW files, r²SCAN's shifts differed on average from those of all-electron PySCF, whose whole core relaxes, by 0.09 eV for Ti (3%; 3 molecules; 0.10 eV in the final-state part alone), 0.04 eV for N (1%; 8 molecules; 0.02 eV in the final-state part alone), 0.05 eV for C (1%; 10 molecules; 0.03 eV in the final-state part alone), 0.18 eV for Si (7%; 6 molecules; 0.11 eV in the final-state part alone) and 0.03 eV for F (3%; 8 molecules; 0.01 eV in the final-state part alone). In tests on a few insulators and semiconductors, a line moved by 0.03 eV on average and 0.16 at most with the holes twice as far apart, at the same coverage (21 holes, in PBEsol); by 0.03 eV on average and 0.10 at most with a thicker slab (9 holes, in PBEsol); by 0.01 eV on average and 0.08 at most with a finer k-mesh (15 holes, in PBEsol); by 0.03 eV on average and 0.13 at most with a cutoff of 600 eV and exact projectors (9 holes, in r²SCAN). No shift of a surface species from a free molecule was checked against measurements, and such a one also has the error of the face's vacuum level. The lines are for this coverage, and include the field of the species in the other cells. In three PBEsol tests outside metals, a quarter of the coverage moved a line by 0.14 to 0.37 eV, or 14 to 27% of the species' change to the vacuum level. A line also depends on its structure: bonds 0.02 Å shorter moved one molecule's Hf 4f by 0.22 eV.", "doubts_on_the_structure": ["It counts as whole, but has 1 Ti–N bond stretched by over 18%, and so has gone part of the way to a reaction."], "substrate": {"about": "Its own lines are of a hole on one atom near the clean slab's middle, which is only 6 Å under its outermost atoms, moved by their initial-state shifts to the mean of that element's atoms there.", "binding_energy_eV": {"Si 2p3/2": {"r²SCAN": 105.54, "HSE06": 105.72, "PBEsol": 105.63}}, "standard_deviation_of_those_atoms'_levels_in_r²SCAN_eV": {"Si": 0.11}, "electronic_permittivity_in_the_slab's_middle_in_r²SCAN": 11.4, "change_of_the_vacuum_level_from_the_clean_face's_in_r²SCAN_eV": -1.72}, "lines": [{"line": "Ti 2p3/2", "atom": "Ti1", "which_is": "Ti in Ti(NMe2)4, bonded to 4 N, and to F of the surface", "atoms_like_it_with_itself": 1, "bond_lengths_ang": {"N": [1.87, 1.9, 1.91, 2.29], "surface F": [2.18]}, "height_over_the_clean_face's_outermost_heavy_atom_ang": 2.0, "binding_energy_eV": {"r²SCAN": 461.92, "HSE06": 461.9, "PBEsol": 461.59}, "shifts": [{"from": "free Ti(NMe2)4's Ti bonded to 4 N", "eV": {"r²SCAN": 1.35, "HSE06": 1.33, "PBEsol": 1.29}, "initial-state_part_in_r²SCAN_eV": 2.45, "final-state_part_in_r²SCAN_eV": -1.1}], "in_r²SCAN": {"bader_charge_without_and_with_the_hole_e": [2.03, 1.76], "species'_gain_of_bader_electrons_with_the_hole": 0.18, "correction_for_the_hole's_images_already_included_eV": 3.35}}, {"line": "N 1s", "atom": "N2", "which_is": "N in Ti(NMe2)4, bonded to 2 C and Ti, and to Si of the surface", "atoms_like_it_with_itself": 1, "bond_lengths_ang": {"C": [1.47, 1.49], "Ti": [2.29], "surface Si": [1.86]}, "height_over_the_clean_face's_outermost_heavy_atom_ang": 0.2, "binding_energy_eV": {"r²SCAN": 404.92, "HSE06": 405.07, "PBEsol": 404.98}, "shifts": [{"from": "free Ti(NMe2)4's N bonded to 2 C and Ti", "eV": {"r²SCAN": 2.09, "HSE06": 2.17, "PBEsol": 1.98}, "initial-state_part_in_r²SCAN_eV": 3.47, "final-state_part_in_r²SCAN_eV": -1.38}], "in_r²SCAN": {"bader_charge_without_and_with_the_hole_e": [-1.46, -1.3], "species'_gain_of_bader_electrons_with_the_hole": 0.22, "correction_for_the_hole's_images_already_included_eV": 2.94}}, {"line": "C 1s", "atom": "C3", "which_is": "C in Ti(NMe2)4, bonded to 3 H and N", "atoms_like_it_with_itself": 8, "bond_lengths_ang": {"H": [1.09, 1.1, 1.1], "N": [1.45]}, "height_over_the_clean_face's_outermost_heavy_atom_ang": 3.9, "binding_energy_eV": {"r²SCAN": 291.79, "HSE06": 291.79, "PBEsol": 291.73}, "shifts": [{"from": "free Ti(NMe2)4's C bonded to 3 H and N (the mean of 8 such atoms, at 290.83 eV in r²SCAN, which lie from 290.77 to 290.88)", "eV": {"r²SCAN": 0.96, "HSE06": 0.94, "PBEsol": 0.93}, "initial-state_part_in_r²SCAN_eV": 1.85, "final-state_part_in_r²SCAN_eV": -0.89}], "in_r²SCAN": {"bader_charge_without_and_with_the_hole_e": [0.37, -0.77], "species'_gain_of_bader_electrons_with_the_hole": 0.12, "range_of_the_like_atoms'_initial-state_shifts_from_this_one_eV": [-0.4, 0.5], "correction_for_the_hole's_images_already_included_eV": 3.53}}, {"line": "N 1s", "atom": "N4", "which_is": "N in Ti(NMe2)4, bonded to 2 C and Ti", "atoms_like_it_with_itself": 3, "bond_lengths_ang": {"C": [1.45, 1.45], "Ti": [1.91]}, "height_over_the_clean_face's_outermost_heavy_atom_ang": 3.2, "binding_energy_eV": {"r²SCAN": 403.97, "HSE06": 403.99, "PBEsol": 404.12}, "shifts": [{"from": "free Ti(NMe2)4's N bonded to 2 C and Ti", "eV": {"r²SCAN": 1.13, "HSE06": 1.1, "PBEsol": 1.12}, "initial-state_part_in_r²SCAN_eV": 2.17, "final-state_part_in_r²SCAN_eV": -1.04}], "in_r²SCAN": {"bader_charge_without_and_with_the_hole_e": [-1.23, -1.18], "species'_gain_of_bader_electrons_with_the_hole": 0.14, "range_of_the_like_atoms'_initial-state_shifts_from_this_one_eV": [-0.17, 0.12], "correction_for_the_hole's_images_already_included_eV": 3.41}}, {"line": "Si 2p3/2", "atom": "Si5", "which_is": "surface Si bonded to F and 3 Si, and to N of the species", "atoms_like_it_with_itself": 1, "bond_lengths_ang": {"F": [1.88], "Si": [2.38, 2.46, 2.5], "species N": [1.86]}, "height_over_the_clean_face's_outermost_heavy_atom_ang": -1.2, "binding_energy_eV": {"r²SCAN": 106.73, "HSE06": 106.94, "PBEsol": 106.68}, "shifts": [{"from": "the substrate's own line", "eV": {"r²SCAN": 1.18, "HSE06": 1.22, "PBEsol": 1.05}, "initial-state_part_in_r²SCAN_eV": 0.93, "final-state_part_in_r²SCAN_eV": 0.25}], "in_r²SCAN": {"bader_charge_without_and_with_the_hole_e": [1.28, 0.17], "correction_for_the_hole's_images_already_included_eV": 2.72}}, {"line": "F 1s", "atom": "F6", "which_is": "surface F bonded to Si, and to Ti of the species", "atoms_like_it_with_itself": 1, "bond_lengths_ang": {"Si": [1.88], "species Ti": [2.18]}, "height_over_the_clean_face's_outermost_heavy_atom_ang": 0.1, "binding_energy_eV": {"r²SCAN": 690.79, "HSE06": 690.73, "PBEsol": 690.71}, "in_r²SCAN": {"bader_charge_without_and_with_the_hole_e": [-0.86, -0.1], "correction_for_the_hole's_images_already_included_eV": 2.94}}], "agreement_of_the_functionals": {"shifts_whose_sign_they_agree_on": 5, "shifts_whose_sign_they_disagree_on": 0, "their_mean_span": "0.10 eV, or 7% of the shifts' mean size"}, "clean_face's_top_atoms'_binding_energies_in_r²SCAN_eV": ["F bonded to Si, 0.0 Å deep: 691.65", "Si bonded to F and 3 Si, 1.5 Å deep: 106.64", "Si bonded to 4 Si, 2.7 Å deep: 105.44"], "structure": {"about": "In Å, with z along the outward normal. The atoms with lines are numbered, and the rest of the species and the slab's nearest atoms follow.", "cell_ang": [[10.872, 0.0, 0.0], [0.0, 10.872, 0.0], [0.0, 0.0, 26.0]], "atoms": ["Ti1 0.00 0.00 0.00", "N2 -0.45 1.26 -1.85", "C3 0.37 2.33 1.88", "N4 -0.51 1.43 1.17", "Si5 0.29 0.23 -3.20", "F6 -0.07 -1.07 -1.90", "C 2.56 -1.27 1.02", "N 1.82 -0.22 0.34", "C 2.69 0.78 -0.23", "H 3.26 -1.76 0.33", "H 3.13 -0.86 1.86", "H 1.87 -2.02 1.40", "H 3.32 1.26 0.53", "H 2.11 1.58 -0.71", "H 3.36 0.35 -0.99", "C -1.65 -1.50 2.05", "N -0.82 -1.48 0.86", "C -0.64 -2.82 0.33", "H -1.22 -2.19 2.79", "H -1.71 -0.51 2.50", "H -2.66 -1.85 1.82", "H 0.08 -2.84 -0.48", "H -1.59 -3.24 -0.05", "H -0.28 -3.49 1.12", "C -1.90 1.80 1.38", "H 1.41 2.03 1.75", "H 0.14 2.34 2.95", "H 0.26 3.36 1.52", "H -2.58 1.07 0.94", "H -2.12 1.85 2.45", "H -2.13 2.79 0.95", "C -1.93 1.08 -1.86", "C -0.17 2.70 -1.80", "H -2.19 0.03 -1.68", "H -2.38 1.71 -1.10", "H -2.36 1.38 -2.82", "H 0.89 2.89 -1.69", "H -0.53 3.22 -2.70", "H -0.69 3.14 -0.94", "F 2.94 3.49 -2.04", "F -2.80 -2.08 -2.06", "Si -1.36 -0.58 -4.71", "F -5.50 1.02 -2.08", "F -0.20 6.26 -2.09", "F -3.04 3.85 -2.02", "Si 2.16 -1.34 -3.50", "F 2.68 -1.89 -2.07", "Si 1.27 2.05 -4.61", "Si -4.19 2.29 -4.78", "Si -1.50 4.98 -4.78", "Si 3.15 3.05 -3.58", "Si -3.34 4.14 -3.58", "Si -2.32 -2.41 -3.57", "Si -5.97 1.37 -3.59", "Si -2.77 0.84 -6.00", "Si -0.05 3.53 -5.97", "Si -0.59 6.77 -3.57"]}, "run_times": ["the ground state of a slab in VASP, in PBEsol and then r²SCAN, with its answer to a field (117 atoms): 828 s on 16 vCPUs (AMD EPYC).", "the ground state of a slab in VASP, in PBEsol and then r²SCAN and then HSE06 (117 atoms): 966 s on 16 vCPUs (AMD EPYC).", "a core hole of a slab in VASP, in PBEsol and then r²SCAN, 6 runs (117 atoms): 289 to 524 s each on 16 vCPUs (AMD EPYC, Intel Xeon).", "a core hole of a slab in VASP, in PBEsol and then r²SCAN and then HSE06, 6 runs (117 atoms): 564 to 839 s each on 16 vCPUs (AMD EPYC, Intel Xeon)."]}